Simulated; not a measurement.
{"property": "capture of carriers at a defect's level", "host": "monoclinic HfO₂", "formula": "HfO2", "space_group": "P2_1/c", "defect": "As on a site of O", "symbol": "As_O", "level": "(+7/+6)", "lies_on": "site 2 of O's 2 kinds (3 Hf at a mean 2.08 Å in the crystal)", "series": ["Capture at the levels of As_O in monoclinic HfO₂", "Capture at the (+7/+6) level of As_O in monoclinic HfO₂, alone and with a neighbouring defect", "Capture at the (+7/+6) level of defects on a site of O in monoclinic HfO₂", "Capture at the (+7/+6) level of As on an anion's site, in several hosts"], "method": "Every value is calculated by DFT, and not measured, in our plane-wave PAW DFT code. Each is under its method's name: the screened hybrid HSE06; DD-r²SCAN, which is r²SCAN with a share of 1/ε∞ = 0.22 of unscreened exact exchange; the middle-range hybrid HISS; or plain r²SCAN, whose gap is too narrow. The cell has 144 sites, on r²SCAN's lattice, with one mean-value k-point and smooth cutoffs centred on 510 eV (HSE06 and HISS) and 540 eV (DD-r²SCAN and r²SCAN). Each charge's start came from a search of many sites, shapes and spins in r²SCAN and HSE06. HSE06 relaxed those starts. To find two states that a downhill path joins, one charge's structure is then given the other charge and relaxed. Each method relaxed both states at those spins, and followed each along the line through the minima, with closed shells kept unpolarised. Lower electronic states were searched for at both minima's structures, and not at the other points. The points take a looser SCF tolerance than the default, which moved a test's energy by under 0.2 meV. Where the carrier leaves its orbital on the defect, the difference of the two curves is extended as a straight line. Levels have Kumagai and Oba's correction (Phys. Rev. B 89, 195205), and count from that method's own band edges. The ions beyond the cell are added, as a second vibration that a point charge displaces, to the relaxation energies, Huang–Rhys factors, light, barriers and cross-sections. Cross-sections follow Alkauskas, Yan and Van de Walle (Phys. Rev. B 90, 075202), on each method's anharmonic curves. All take HSE06's electron–phonon coupling with the bands within 26 meV of the edge, uncorrected for the cell's charge, and a point charge's Sommerfeld factor at HSE06's harmonic mean mass. That analysis is by our own code. There is no spin–orbit coupling, dispersion term, vibrational entropy or narrowing of the gap by vibrations.", "lab_check": {"result": "This kind missed most of the marks that were set before it was compared with measurements. Only its levels passed. The figures are HSE06's, mostly for Si, Ge and GaN, and no gate oxide or silicon nitride was checked.", "levels": "Passed in HSE06 and DD-r²SCAN, and missed in the other two. 55 of 57 were found, and missed by 0.13 eV on average (10% of the gap), and by up to 0.67. DD-r²SCAN's missed by 0.13, HISS's by 0.18 and r²SCAN's by 0.28. Differences within a host missed by 0.14 eV, which is 90% of their mean size, though those over 0.2 eV had the right sign in 93% of pairs. The only three in oxides (Ga₂O₃ and ZnO) were all about 0.4 eV too shallow (34 to 71% of their depth). HSE06's gaps of GaN and AlN are 8% too narrow, and the other hybrids' 5 to 16% too wide. Oxides' gaps may be further off.", "relaxation_energies": "Missed. 20 were too large by 0.17 eV on average (53% of the measured mean), as an offset and not a factor, and the other hybrids' were larger still. In GaN about 0.07 eV of that comes from how the measured ones are defined. Changes within a host were good to 28%, and those over 0.1 eV had the right sign in 96% of pairs. Ten phonon energies were 37% too low, largely as they leave out the ions beyond the cell.", "light": "Missed. All 16 energies were too low, by 0.45 eV on average (17%; DD-r²SCAN's missed by 12% and HISS's by 11%) and by up to 1.3 in ZnO, though changes over 0.2 eV within a host all had the right sign. Ten widths in GaN were within 11% on average, but their order was unreliable.", "cross_sections": "Missed badly. 30 of 44 got a value. The 16 that release under three times their relaxation energy were off by a median factor of 10, and by up to 10⁵. The other 14 were off by a median factor of about 6,000, and by up to 10¹⁰ or more, nearly all too low, as were all 7 at attractive centres.", "barriers": "Missed. The cross-sections' own had a value for only 11, which missed by 0.02 eV on average, or as much as their size. Of the 16 classical barriers on the curves, 8 were under 0.1 eV, and the rest were 0.12 to 2.3 eV. So a high barrier or a small cross-section here doesn't show that the real capture is slow."}, "known_error": "A random sample, of 69 levels of 25 defects, was repeated in HSE06 in a cell about twice as large, at one k-point. In gaps over 2 eV the levels moved by 0.3% of the gap on average, the relaxation energies by 1.5% of their mean and the barriers by 5% of theirs. In narrower gaps those were 1.3%, 7% and 27%, the last mostly in a few cases. Cross-sections typically moved under twofold, but at worst by over 10⁵ (in Ge). By the later, fuller set of those repeats, about one in nine distances between the minima, and one in seven Huang–Rhys factors, moved by 10% or more. Searching 26 crossings in all coordinates changed their barriers by about 20% of their mean, and lowered 5 by over 0.1 eV. In a small cell, VASP's HSE06 repeated 172 sums of the two relaxation energies to 0.3% of their mean in the wider gaps, and to 0.5% in the narrower. In one more it ended in another electronic state, and was 55% higher. A barrier that rests on an extended curve is rough. Searching 47 defects again, with three times the random moves, found a state that was over 0.1 eV lower at 5 of their 154 stable charges (3%), all in oxides.", "definitions": "Q is the mass-weighted distance along the straight line from the higher charge's minimum (x = 0) to the lower's (x = 1). A charge's relaxation energy is its energy at the other's structure above its own minimum. Its phonon energy is from the cell's curvature along Q about that minimum, and its Huang–Rhys factor counts the phonons in its relaxation. A barrier on the curves is the least classical energy at which the two states meet, with the carrier at its band's edge. Tunnelling or a crossing off the line can make a real activation energy far lower, and a repulsive centre's field adds to it. Marcus's is (released − λ)²/4λ, for the mean relaxation energy λ, where the two are within twofold. A capture is inverted if it releases more than the final charge's relaxation energy. Light's energies are vertical ones, between the level and that band's edge. They're given where they lie in the gap and both charges keep the carrier on the defect, and don't show that it glows. A width is at half height, for a Gaussian. It takes one vibration along the line for all those in the cell, and so is narrower than they would give wherever soft and stiff ones both take part. A cross-section is for direct capture by many phonons alone, into one final structure, and is the coefficient over √(3kT/m), with the density-of-states mass. It leaves out capture through excited or hydrogen-like states, other vibrations, Auger capture and light, so a real one can be far larger. The carrier is taken to be in its band, though many oxides trap holes by themselves. A host's atom between the sites, with an empty site beside it, has sometimes just swung aside by about 1 Å, with its bonds whole. A small v is a vacancy.", "notes_with_values_in_HSE06_unless_they_name_another_method": ["In this host HSE06 traps a hole with no defect, about 0.11 eV from its band's edge. So a defect binds one only by as much as its level is deeper than that.", "Some of these results are doubtful; see the notes after them."], "band_gap_eV": {"HSE06": 5.72, "DD-r²SCAN": 6.58, "HISS": 6.58, "r²SCAN": 4.59}, "level_above_valence_band_eV": {"HSE06": 2.14, "DD-r²SCAN": 2.57, "HISS": 2.79, "r²SCAN": 1.19}, "distance_between_the_minima_u½Å": {"HSE06": 6.37, "DD-r²SCAN": 6.52, "HISS": 6.56, "r²SCAN": 6.31}, "longest_move_of_an_atom_Å": {"HSE06": 0.59, "DD-r²SCAN": 0.61, "HISS": 0.62, "r²SCAN": 0.57}, "part_of_each_relaxation_energy_from_ions_beyond_the_cell_eV": 0.28, "states": [{"charge": 7, "net_spin_μB": 0, "structure_in_HSE06": "One O lies between the sites, with 1 As at 1.75 Å, 1 Hf at 2.07 Å and 5 O at 2.53 to 2.66 Å. One As lies between the sites, with 6 O at 1.75 to 1.94 Å and 2 Hf at 2.73 to 2.82 Å. A 3-fold site of O is empty, 1.45 Å from the O and 2.45 Å from the As. A 3-fold site of O is empty, 1.49 Å from the O and 2.57 Å from the As. The two empty sites are 2.83 Å apart. Those two atoms are 1.75 Å apart. Of the host's other atoms, these have drawn apart: Hf–O from 2.24 to 2.94 Å.", "relaxation_energy_eV": {"HSE06": 2.24, "DD-r²SCAN": 2.36, "HISS": 2.52, "r²SCAN": 1.95}, "phonon_energy_meV": {"HSE06": 29, "DD-r²SCAN": 30, "HISS": 31, "r²SCAN": 27}, "Huang_Rhys_factor": {"HSE06": 71.0, "DD-r²SCAN": 72.0, "HISS": 75.0, "r²SCAN": 64.0}}, {"charge": 6, "net_spin_μB": 1, "structure_in_HSE06": "One O lies between the sites, with 1 As at 1.74 Å, 2 Hf at 2.10 to 2.71 Å and 4 O at 2.62 to 2.70 Å. One As lies between the sites, with 4 O at 1.73 to 1.97 Å and 1 Hf at 2.80 Å. A 3-fold site of O is empty, 1.13 Å from the O and 2.41 Å from the As. A 3-fold site of O is empty, 1.81 Å from the O and 2.66 Å from the As. The two empty sites are 2.83 Å apart. Those two atoms are 1.74 Å apart.", "relaxation_energy_eV": {"HSE06": 2.27, "DD-r²SCAN": 2.44, "HISS": 2.48, "r²SCAN": 2.2}, "phonon_energy_meV": {"HSE06": 25, "DD-r²SCAN": 25, "HISS": 26, "r²SCAN": 24}, "Huang_Rhys_factor": {"HSE06": 84.0, "DD-r²SCAN": 89.0, "HISS": 89.0, "r²SCAN": 82.0}}], "electron_capture": {"reaction": "As_O(+7) + e⁻ → As_O(+6)", "centre": "attractive", "energy_released_eV": {"HSE06": 3.58, "DD-r²SCAN": 4.01, "HISS": 3.79, "r²SCAN": 3.39}, "barrier_rests_on_an_extended_curve_in": "HSE06, DD-r²SCAN, HISS and r²SCAN", "barrier_on_the_curves_eV": {"HSE06": "0.2 to 0.8, by where the extension begins", "r²SCAN": "0.2 to 0.5, by where the extension begins"}, "Marcus's_barrier_eV": {"HSE06": 0.19, "DD-r²SCAN": 0.27, "HISS": 0.17, "r²SCAN": 0.21}, "emitted_light_eV": {"HSE06": 1.31, "DD-r²SCAN": 1.57, "HISS": 1.31, "r²SCAN": 1.19}, "absorbed_light_that_frees_the_carrier_eV": {"DD-r²SCAN": 6.37, "HISS": 6.31}, "doubts_on_the_cross_section": "An attractive centre often captures much faster through its hydrogen-like states.", "direct_multiphonon_cross_section_at_300_K_cm²": {"DD-r²SCAN": 9.3e-17, "HISS": 4.3e-15}, "its_range_among_the_hybrids_in_decades": 1.7, "in_HSE06": {"coupling_eV_per_u½Å": 0.016, "coupling_taken_at": "As_O(+6)", "Sommerfeld_factor_at_300_K": 73.0}}, "hole_capture": {"reaction": "As_O(+6) + h⁺ → As_O(+7)", "centre": "repulsive", "energy_released_eV": {"HSE06": 2.14, "DD-r²SCAN": 2.57, "HISS": 2.79, "r²SCAN": 1.19}, "barrier_on_the_curves_eV": {"HSE06": 0.0, "DD-r²SCAN": 0.01, "HISS": 0.01}, "Marcus's_barrier_eV": {"HSE06": 0.0, "DD-r²SCAN": 0.0, "HISS": 0.01, "r²SCAN": 0.09}, "emitted_light_eV": {"DD-r²SCAN": 0.21, "HISS": 0.26}, "absorbed_light_that_frees_the_carrier_eV": {"HSE06": 4.41, "DD-r²SCAN": 5.01, "HISS": 5.27, "r²SCAN": 3.39}, "doubts_on_the_cross_section": "The coupling was taken at a minimum beyond the stretch over which the curves follow one orbital, so it may be another orbital's. A point charge overstates the repulsion of so heavy or weakly screened a carrier.", "direct_multiphonon_cross_section_at_300_K_cm²": {"HSE06": "under 1e-24", "DD-r²SCAN": "under 1e-24", "HISS": "under 1e-24", "r²SCAN": "under 1e-24"}, "in_HSE06": {"coupling_eV_per_u½Å": 0.0079, "coupling_taken_at": "As_O(+7)", "Sommerfeld_factor_at_300_K": 3.5e-13}}, "agreement_between_methods": {"the_level_lies": {"in the gap's lower half": "HSE06, DD-r²SCAN, HISS and r²SCAN"}, "the_lower_barrier_on_the_curves_is": {"the hole's": "DD-r²SCAN and HISS"}, "the_electron's_capture_is": {"inverted": "HSE06, DD-r²SCAN, HISS and r²SCAN"}, "the_hole's_capture_is": {"not inverted": "HSE06 and r²SCAN", "inverted": "DD-r²SCAN and HISS"}, "range_of_λ_among_the_hybrids_as_percent_of_its_mean": 10}, "atoms_in_HSE06": {"orbital_that_takes_the_carrier": "By Löwdin's projections at x = 0.4 and one k-point, which can make like atoms differ, it has 38% on As1 (mostly s), 10% on O5 (mostly p), 9% on O2 (mostly p), 8% on O6 (mostly p) and 8% on O4 (mostly p), and 2% on the half of the atoms that is furthest from the defect.", "bonds_and_near_distances_that_change_most_Å_from_+7_to_+6": ["Hf7–O6 2.941 → 2.281", "O6–As1 1.944 → 2.541", "O5–Hf8 3.044 → 2.461", "O5–As1 1.861 → 2.314", "O4–Hf6 2.872 → 2.523", "Hf2–O1 2.935 → 2.712"], "columns": "atom | place at x = 0, in Å from the defect's middle | move to x = 1, in Å | moments at x = 0 and 1, in μB | Bader charges likewise", "nearest_atoms": ["As1 | -0.50 0.52 -1.29 | 0.08 -0.11 -0.09 | 0.00 0.31 | 2.92 2.22", "O1 | 0.23 -0.10 0.18 | -0.12 -0.30 -0.12 | 0.00 0.06 | -1.31 -1.30", "O2 | 0.31 -0.62 -2.37 | 0.10 -0.06 -0.15 | 0.00 0.15 | -1.33 -1.28", "O3 | 0.73 1.79 -1.45 | -0.02 -0.07 0.01 | 0.00 0.01 | -1.35 -1.34", "O4 | -1.65 1.61 -0.36 | -0.16 -0.12 -0.13 | 0.00 0.14 | -1.37 -1.34", "O5 | -1.31 1.29 -2.77 | -0.12 0.26 -0.35 | 0.00 0.10 | -1.36 -1.37", "O6 | -1.93 -0.75 -0.96 | -0.43 -0.35 0.21 | 0.00 0.07 | -1.38 -1.41", "Hf1 | -1.59 0.04 1.16 | -0.11 -0.09 -0.10 | 0.00 0.01 | 2.68 2.68", "O7 | 2.42 1.55 1.84 | -0.05 -0.02 -0.01 | 0.00 0.00 | -1.41 -1.42", "Hf2 | 1.75 -2.61 0.37 | -0.05 0.03 -0.01 | 0.00 0.00 | 2.77 2.77", "Hf3 | 1.22 0.37 3.06 | -0.03 -0.02 0.01 | 0.00 0.00 | 2.78 2.78", "Hf4 | 1.72 2.80 0.26 | 0.00 0.02 0.02 | 0.00 0.00 | 2.77 2.76", "Hf5 | -0.93 -2.40 -1.99 | -0.08 0.01 0.07 | 0.00 0.01 | 2.75 2.74", "O8 | 0.82 -3.13 -1.46 | -0.05 0.01 0.01 | 0.00 0.00 | -1.35 -1.35", "Hf6 | -3.28 0.38 -2.38 | 0.10 0.02 0.07 | 0.00 0.03 | 2.75 2.75", "Hf7 | -3.67 -2.70 0.40 | 0.05 0.04 -0.04 | 0.00 0.01 | 2.75 2.78", "Hf8 | -2.77 2.73 -5.03 | 0.07 -0.08 0.11 | 0.00 0.01 | 2.80 2.80"]}, "curves_in_HSE06": {"columns": "x | Q in u½Å | the cell's energy in eV above its own minimum, of As_O(+7) | of As_O(+6). Brackets mark a point that the curve leaves out, as one charge's electrons are changing their state there or before it, and a dash one that wasn't obtained.", "points": ["-0.60 | -3.84 | 2.658 | –", "-0.48 | -3.04 | 1.449 | –", "-0.34 | -2.17 | 0.640 | –", "-0.22 | -1.37 | 0.226 | (2.425)", "0.00 | 0.00 | 0.000 | (1.987)", "0.20 | 1.27 | 0.132 | 1.435", "0.40 | 2.55 | 0.449 | 0.861", "0.60 | 3.82 | 0.875 | 0.403", "0.80 | 5.10 | 1.377 | 0.107", "1.00 | 6.37 | 1.960 | 0.000", "1.23 | 7.85 | 2.792 | 0.179", "1.42 | 9.02 | 3.652 | 0.647", "1.58 | 10.10 | (4.697) | 1.457", "1.74 | 11.08 | (6.010) | 2.668"]}, "host_crystal": {"primitive_cell_Å": ["5.1136 0.0000 -0.0068", "0.0000 5.1816 0.0000", "-0.8647 0.0000 5.2237"], "supercell_matrix": [[-1, 2, -1], [1, 2, 1], [2, -1, -1]], "nearest_image_Å": 12.4, "means_over_directions_in_r²SCAN": {"optical_permittivity": 4.55, "static_permittivity": 17.6, "mean_longitudinal_optical_phonon_meV": 83}, "masses_of_one_band_and_valley_in_HSE06": {"electron": {"density_of_states": 1.6, "harmonic_mean": 1.3}, "hole": {"density_of_states": 3.1, "harmonic_mean": 2.7}}}, "notes_on_the_results": {"notes_with_values_in_HSE06_unless_they_name_another_method": ["In As_O(+7), As has left its site.", "In As_O(+6), As has left its site.", "As_O(+6) is never the lowest charge (a negative U), by at least 1.14 eV: +7 and +5 are equal at 1.00 eV from the valence band's edge.", "When the lowest As_O(+7) was given an electron, it relaxed to a state 1.09 eV above the lowest As_O(+6).", "In HSE06, DD-r²SCAN, HISS and r²SCAN the charge correction of As_O(+7) is large or fits poorly, so the level is less sure.", "In HSE06, DD-r²SCAN, HISS and r²SCAN the charge correction of As_O(+6) is large or fits poorly, so the level is less sure.", "In HSE06 and r²SCAN the range of the electron's barrier includes an extension from a point at which two orbitals seem to mix, which tends to be too high.", "In HSE06, DD-r²SCAN, HISS and r²SCAN the carrier changes its orbital on the defect between the minima. The curves keep to one orbital, so barriers beyond that change are less sure.", "In DD-r²SCAN and HISS an atom moves by over 0.6 Å, so one straight vibration describes the change only roughly."]}, "run_times": ["HSE06 relaxation and search for lower electronic states in our DFT code, 3 runs (144 atoms): 27 to 44 s each on one H200.", "HSE06 relaxation and search for lower electronic states in our DFT code (144 atoms): 29 s on one H100.", "HSE06 in our DFT code: both charges' relaxations, the points of both curves, and the searches for lower electronic states (144 atoms): 211 s on one H200.", "HSE06 relaxation of the perfect supercell, and band edges in the primitive cell, in our DFT code (144 atoms): 19 s on one H200.", "HSE06 electron–phonon couplings with the band edges in our DFT code (144 atoms): 163 s on one H200.", "DD-r²SCAN in our DFT code: both charges' relaxations, the points of both curves, and the searches for lower electronic states (144 atoms): 327 s on one H200.", "DD-r²SCAN relaxation of the perfect supercell, and band edges in the primitive cell, in our DFT code (144 atoms): 17 s on one H200.", "HISS in our DFT code: both charges' relaxations, the points of both curves, and the searches for lower electronic states (144 atoms): 305 s on one H200.", "HISS relaxation of the perfect supercell, and band edges in the primitive cell, in our DFT code (144 atoms): 49 s on one H200.", "r²SCAN in our DFT code: both charges' relaxations, the points of both curves, and the searches for lower electronic states (144 atoms): 1,145 s on 32 vCPUs (AMD EPYC).", "r²SCAN relaxation of the perfect supercell, and band edges in the primitive cell, in our DFT code (144 atoms): 20 s on 32 vCPUs (AMD EPYC)."]}